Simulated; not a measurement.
{"formula": "RbMnVO4", "space_group": "P6_3", "property": "relaxed structure and formation energy", "method": {"name": "r²SCAN+U (U = 1.7 eV on Mn and 1 eV on V)", "program": "dft", "known_error": "On oxides and halides with a U in our tests, it missed measured formation enthalpies by 0.03 eV per atom and volumes by 1% on average. Its competing phases and elements may have used any of our builds. Put on one zero, their energies agreed within 0.13 meV per atom in nine of ten, but about one magnetic run in fifty ended in another state."}, "notes": ["A learned potential took the relaxation's first steps, and DFT finished it. No distortion of lower symmetry was looked for, except any that an order of spins or orbitals brings, so the crystal may be unstable against one.", "The hull is built from a list of measured and predicted phases of these elements, in the same method. Most of those were relaxed by a learned potential and then loosely by DFT, which in a few left the potential's cell as it was.", "The energies of the metals with a U, and of O₂, F₂ and Cl₂, each have a shift that is fitted to measured formation enthalpies.", "A label such as Rb1 counts that element's sites, in the structure's order.", "The formation energy is relative to bcc Rb, Mn's fitted energy, V's fitted energy and O₂'s fitted energy.", "Our list of phases has no other structure of this formula, so none was compared.", "In our tests on oxides of divalent Mn or Ni, the gap in r²SCAN with a U was mostly too narrow, by up to 1.8 eV.", "r²SCAN+U can choose the wrong magnetic order, or give one to a crystal that really has none."], "caution": "Some of these results are doubtful; see the notes after them.", "values": {"formation_energy_eV_per_atom": -2.34, "energy_above_hull_meV_per_atom": 0, "band_gap_eV": 2.75, "gap_is_direct": true, "least_direct_gap_eV": 2.75, "density_g_per_cm3": 3.42, "volume_Å3_per_atom": 17.69, "magnetic_order": "ferrimagnetic", "kind_of_order_is_decided_in_this_method": false, "net_moment_μB_per_formula_unit": 2.5, "dimensions_of_bonding": 3, "is_polar": true, "nearest_neighbours_Å": {"V–O": 1.69, "Mn–O": 2.0, "Rb–O": 2.86}, "neighbours": {"Rb1": "9 O (3 at 3.00, 3 at 3.15 and 3 at 3.31 Å) [3 more O at 3.79 Å]", "Rb2": "8 O at 2.86 to 3.71 Å and 1 V at 3.65 Å [4 more O at 4.09 to 4.15 Å]", "Mn1 and Mn2": "4 O at 2.00 to 2.03 Å [MnO₄ tetrahedron, angles 101 to 117°]", "V1 and V2": "4 O at 1.69 to 1.73 Å [VO₄ tetrahedron]", "O1": "1 V at 1.69 Å, 1 Mn at 2.01 Å (V–O–Mn 180°) and 3 Rb at 3.71 Å", "O2, O5 and O6": "1 V at 1.72 to 1.73 Å, 1 Mn at 2.00 to 2.03 Å (V–O–Mn 121 to 134°) and 2 Rb at 2.86 to 3.19 Å", "O3 and O4": "1 V at 1.71 Å, 1 Mn at 2.01 Å (V–O–Mn 125 to 144°) and 2 Rb (1 at 2.87 to 2.89 and 1 at 3.31 to 3.55 Å)"}, "shortest_distances_of_other_pairs_Å": {"Mn–V": 3.28, "Rb–Mn": 3.59}, "lowest_mixture_of_other_formulas": [{"formula": "Rb2MnV2O7", "space_group": "P4_2/mnm", "share_of_atoms": 0.857, "formation_energy_eV_per_atom": -2.389, "structure_is_from": "the Materials Project"}, {"formula": "MnO", "space_group": "Fm-3m", "share_of_atoms": 0.143, "formation_energy_eV_per_atom": -1.97, "structure_is_from": "the Materials Project"}], "energy_above_that_mixture_meV_per_atom": -11}, "structure": {"cell": {"a": 11.269, "c": 9.006}, "sites": [["Rb", "2a", 0, 0, 0], ["Rb", "6c", 0.0425, 0.5157, 0.4802], ["Mn", "2b", "1/3", "2/3", 0.8146], ["Mn", "6c", 0.1651, 0.8365, 0.1796], ["V", "2b", "1/3", "2/3", 0.226], ["V", "6c", 0.1604, 0.8283, 0.7872], ["O", "2b", "1/3", "2/3", 0.038], ["O", "6c", 0.0125, 0.1914, 0.7614], ["O", "6c", 0.0315, 0.7114, 0.6757], ["O", "6c", 0.1124, 0.7803, 0.9673], ["O", "6c", 0.1727, 0.4832, 0.7512], ["O", "6c", 0.2351, 0.7318, 0.2942]], "relaxed_in": "r²SCAN+U (U = 1.7 eV on Mn and 1 eV on V)", "before_relaxation": {"source": "a calculated one from the Materials Project", "space_group": "P6_3", "cell": {"a": 11.508, "c": 9.208}, "sites": [["Rb", "2a", 0, 0, 0], ["Rb", "6c", 0.0448, 0.5174, 0.4857], ["Mn", "2b", "1/3", "2/3", 0.8183], ["Mn", "6c", 0.1642, 0.835, 0.1826], ["V", "2b", "1/3", "2/3", 0.2266], ["V", "6c", 0.1598, 0.8273, 0.791], ["O", "2b", "1/3", "2/3", 0.0395], ["O", "6c", 0.0127, 0.1939, 0.7643], ["O", "6c", 0.0289, 0.7108, 0.682], ["O", "6c", 0.1138, 0.781, 0.9711], ["O", "6c", 0.1766, 0.4841, 0.7523], ["O", "6c", 0.2322, 0.7282, 0.2943]]}}, "notes_on_the_results": {"notes": ["Through its 4 O, each Mn shares corners with 4 V. Through its 4 O, each V shares corners with 4 Mn. That count leaves out Rb.", "The relaxed crystal is itself among the listed phases, one from the Materials Project, and the Materials Project or the COD lists a sample in its space group.", "The magnetic order is undecided, since the lowest states are too close to rank with confidence.", "The gap depends on the order: in r²SCAN+U and on the same k-points, another state, with opposed spins and no net moment, has a gap that is 0.19 eV wider.", "Occupations of the d shells' natural orbitals, out of 1 for each spin, with U = 1.7 eV on Mn and 1 eV on V: Mn1, majority 0.99 × 2, 0.98 × 3 and minority 0.08 × 3, 0.04 × 2; Mn2, majority 0.99 × 2, 0.98 × 2, 0.97 and minority 0.09, 0.08, 0.07, 0.04 × 2; V1, majority 0.36 × 2, 0.35, 0.31 × 2 and minority 0.35, 0.34 × 2, 0.28 × 2; V2, majority 0.36 × 2, 0.35, 0.31 × 2 and minority 0.35, 0.34, 0.33, 0.29, 0.27.", "The band gap is direct, at Γ. Both edges of the gap belong to the majority spin."]}, "run_times": {"relaxation_and_ground_state": ["The learned potential PET-OMat, first guess at the structure, which DFT may not use (56 atoms): 11 s on 4 vCPUs (AMD EPYC).", "r²SCAN+U single point, 34 runs (spin-polarised): from 13 s (56 atoms, 12 k-points, light settings) to 4.3 min (112 atoms, 32 k-points) on 16 vCPUs (AMD EPYC), summing to 22 min.", "r²SCAN+U relaxation (56 atoms, 12 k-points, spin-polarised, 6 steps): 32 s on 16 vCPUs (AMD EPYC).", "r²SCAN+U single point with band energies, 2 runs (56 atoms, 4×4×4 k-mesh, spin-polarised): 55 s (bands at 3 k-points) and 3.2 min (bands at 33 k-points) on 16 vCPUs (AMD EPYC).", "Together these used 7.1 vCPU-hours."]}}